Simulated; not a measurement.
{"formula": "Zr5Si3S", "space_group": "P6_3/mcm", "property": "relaxed structure and formation energy", "method": {"name": "r²SCAN", "program": "dft", "known_error": "On alloys and other crystals with few anions or none in our tests, it missed measured formation enthalpies by 0.05 eV per atom and volumes by 1.5% on average. Its competing phases and elements may have used any of our builds. Put on one zero, their energies agreed within 0.13 meV per atom in nine of ten, but about one magnetic run in fifty ended in another state."}, "notes": ["A learned potential took the relaxation's first steps, and DFT finished it. No distortion of lower symmetry was looked for, except any that an order of spins or orbitals brings, so the crystal may be unstable against one.", "The hull is built from a list of measured and predicted phases of these elements, in the same method. Most of those were relaxed by a learned potential and then loosely by DFT, which in a few left the potential's cell as it was.", "In our tests the cohesive energies of 22 transition metals missed by 0.4 eV per atom on average, and a compound carries its elements' errors in proportion.", "The states at the Fermi level are averaged over about 0.1 eV.", "A label such as Zr1 counts that element's sites, in the structure's order.", "Our list of phases has no other structure of this formula, so none was compared."], "structure": {"cell": {"a": 8.084, "c": 5.807}, "sites": [["Zr", "4d", "1/3", "2/3", 0], ["Zr", "6g", 0.2621, 0, 0.25], ["Si", "6g", 0.6009, 0, 0.25], ["S", "2b", 0, 0, 0]], "relaxed_in": "r²SCAN", "before_relaxation": {"source": "a guess, made by putting other elements into another crystal's structure, and relaxing or resizing it with learned potentials", "space_group": "P6_3/mcm", "cell": {"a": 8.083, "c": 5.838}, "sites": [["Zr", "4d", "1/3", "2/3", 0], ["Zr", "6g", 0.2601, 0, 0.25], ["Si", "6g", 0.5996, 0, 0.25], ["S", "2b", 0, 0, 0]]}}, "values": {"formation_energy_eV_per_atom": -1.114, "energy_above_hull_meV_per_atom": 32, "cohesive_energy_eV_per_atom": 6.16, "band_gap_eV": 0.0, "states_at_fermi_level_per_eV_per_atom": 0.34, "unenhanced_sommerfeld_coefficient_mJ_per_K2_per_mol_of_atoms": 0.8, "density_g_per_cm3": 5.78, "volume_Å3_per_atom": 18.26, "magnetic_order": "none", "dimensions_of_bonding": 3, "is_polar": false, "nearest_neighbours_Å": {"Zr–S": 2.57, "Zr–Si": 2.74}, "neighbours": {"Zr1": "6 Si at 2.87 Å and 8 Zr (2 at 2.90 and 6 at 3.35 Å)", "Zr2": "2 S at 2.57 Å, 5 Si (1 at 2.74, 2 at 2.84 and 2 at 3.11 Å) and 10 Zr (4 at 3.35, 4 at 3.59 and 2 at 3.67 Å)", "Si": "9 Zr at 2.74 to 3.11 Å", "S": "6 Zr at 2.57 Å [SZr₆ octahedron]"}, "shortest_distances_of_other_pairs_Å": {"Si–Si": 3.33}, "lowest_mixture_of_other_formulas": [{"formula": "Zr3Si2", "space_group": "P4/mbm", "share_of_atoms": 0.556, "formation_energy_eV_per_atom": -0.928, "structure_is_from": "the Materials Project"}, {"formula": "ZrS", "space_group": "P-6m2", "share_of_atoms": 0.222, "formation_energy_eV_per_atom": -1.859, "structure_is_by_analogy": true}, {"formula": "ZrSi", "space_group": "Cmcm", "share_of_atoms": 0.222, "formation_energy_eV_per_atom": -0.98, "structure_is_from": "the Materials Project"}], "energy_above_that_mixture_meV_per_atom": 32}, "notes_on_the_results": {"notes": ["The formation energy is relative to ω-Zr (lower in r²SCAN than its usual form), diamond Si and orthorhombic S₈.", "The relaxed crystal is itself among the listed phases, one built by analogy with a form of Zr₅Sn₃S.", "No lower state came from starting with parallel spins."]}, "run_times": {"relaxation_and_ground_state": ["The learned potential PET-MAD, first guess at the structure, which DFT may not use (18 atoms): 11 s on 4 vCPUs (Intel Xeon).", "r²SCAN single point, 5 runs (18 atoms): from 12 s (150 k-points, light settings) to 25 s (324 k-points) on 4 vCPUs (AMD EPYC), summing to 95 s.", "r²SCAN relaxation (18 atoms, 175 k-points, 5 steps): 12 s on 16 vCPUs (AMD EPYC).", "r²SCAN single point with band energies (18 atoms, 175 k-points, bands at 78 k-points): 13 s on 16 vCPUs (AMD EPYC).", "Together these used 14 vCPU-minutes."]}}